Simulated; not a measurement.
{"formula": "Zn2MnAl3S8", "space_group": "R-3m", "property": "magnetic ground state among collinear orders", "method": {"name": "r²SCAN", "program": "dft", "known_error": "On metals of V to Ni other than oxides and halides in our tests, it told rightly whether a magnet has a net moment or is an antiferromagnet in 82 of 96, made strong magnets' net moments 14% too large on average, and gave moments to 13 of 22 that have no magnetic order. Its competing phases and elements may have used one too. Put on one zero, their energies agreed within 0.13 meV per atom in nine of ten, but about one magnetic run in fifty ended in another state."}, "notes": ["The moments are spins alone, and a site's is that within a sphere whose radius is about 0.4 of its atom's shortest bond.", "The polarisation is averaged over about 0.1 eV.", "Without a U, r²SCAN can turn an insulating sulfide or selenide with moments into a metal, as r²SCAN did GaV₄S₈ in our tests, though most such metals had no gap in HSE06 either.", "r²SCAN can give a metal moments that are too large, or that the real one lacks, and can choose the wrong order."], "caution": "Some of these results are doubtful; see the notes after them.", "values": {"magnetic_order": "ferromagnetic", "kind_of_order_is_decided_in_this_method": true, "net_moment_μB_per_formula_unit": 4.0, "magnetisation_T": 0.18, "site_moments_μB": {"Mn": 3.77}, "spin_polarisation_at_fermi_level_percent": 100, "whole_band_gap_of_the_insulating_spin_eV": 1.88, "list_of_orders": [{"order": "parallel spins", "energy_meV_per_magnetic_atom": 0}, {"order": "spins opposed in 1/4 of the Mn–Mn pairs at 7.10 Å", "energy_meV_per_magnetic_atom": 20}, {"order": "spins opposed in half of the Mn–Mn pairs at 7.10 Å", "energy_meV_per_magnetic_atom": 35}, {"order": "spins opposed in 2/3 of the Mn–Mn pairs at 7.10 Å", "energy_meV_per_magnetic_atom": 98}]}, "structure": {"cell": {"a": 7.101, "c": 17.364}, "sites": [["Zn", "6c", 0, 0, 0.3755], ["Mn", "3a", 0, 0, 0], ["Al", "9d", 0.5, 0, 0.5], ["S", "6c", 0, 0, 0.241], ["S", "18h", 0.1554, 0.8446, 0.0879]], "relaxed_in": "r²SCAN", "starting_structure": "a calculated one, made by putting other elements into a structure from the Materials Project or the Crystallography Open Database and relaxing it with the learned potential PET-OMat"}, "ground_state": {"method": "r²SCAN", "program": "dft", "energy_above_hull_meV_per_atom": 13}, "notes_on_the_results": {"notes": ["By their coarse meshes of k-points, the list's energies can be several meV off.", "This is the lowest state found from seven collinear starts. The list's distances and energies, per Mn, are from rougher runs with fewer k-points, on the structure relaxed from parallel spins. With the two compared states relaxed and with the full k-points, the best other state of short period lies 32 meV per Mn higher. An order that turns over less often, as with two layers up and two down, lies closer to parallel spins, at +15.7 meV per Mn with the full k-points, but isn't counted as the best other state. The list leaves out further states, from +76 up.", "The Mn ions lie on a symmetry axis and, by a rough count from the net moment, may have their d level partly filled. Uniform strains that split it led to no clearly lower state, but no run started from a Jahn–Teller distortion that alternates from ion to ion. So r²SCAN could have missed a gap that needs such a distortion, or an order of the orbitals or charges.", "The ground state's Fermi level lies about 0.4 eV below a gap of about 0.4 eV, with 1 hole between them for every 14 atoms. It is a half-metal, with its gap in the minority spin."]}}